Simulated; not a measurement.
{"material": "amorphous SiO₂/largely crystalline HfO₂ with an oxide layer of 50% Mg and 50% Ti", "family": "dipole layers between amorphous silica and largely crystalline hafnia", "design": {"dopant": "Mg", "codopant": "Ti", "share": 50}, "added_cations_1e14_per_cm2": {"Mg": 3.63, "Ti": 3.63}, "method": "Learned potentials made this structure. NEP89 quenched the two films, and PET-MAD relaxed them, and then, with every mass set to 25 u, melted the middle of the stack at 5000 K, held it at 3200 K for 4.5 ps, cooled it to 1400 K in 9 ps and then to 100 K, and relaxed it. r²SCAN at 500 eV (PAW, Γ point, dipole correction) then relaxed it for up to 12 steps, towards 0.12 eV/Å. Atoms tagged 0 stayed where the potentials put them, and those tagged 2 moved as one body. The undoped stacks' and crystalline oxides' values were calculated beforehand in the DFT code, with the same PAW files. A threshold shift is the vacuum step of a blank, which is the same stack with a layer of HfO₂, less this stack's.", "check_against_measurements": "This method missed its check: for six elements, differences between mean shifts were 0.32 V off, where 0.25 was allowed and predicting no change gives 0.44. That supports a large change's direction, and not its size. The other quantities are unchecked. Measured with Ti alone, in other stacks: about +0.25 V for 1 nm of its oxide (Maeng et al., Applied Physics Letters 96, 082905, 2010).", "limits": "There is no silicon channel, gate metal or fixed charge, and the layer was put at the interface by hand. The potentials have no explicit long-range electrostatics. PET-MAD's energies favour large dipoles more than r²SCAN's do, so it probably exaggerates differences between layers. The slab's free faces can set its gap. The melt's height is fixed by an assumed volume for each oxide, which the added thickness mostly repeats.", "note": "This is one small glass. Its step scatters from glass to glass by 0.6 to 1.2 V, depending on the layer, so only the mean of many is a prediction. A state's shares are as the DFT code divides it among the atoms, and another division would give other shares.", "zero_of_the_shifts": "The blank only adds HfO₂ to HfO₂, which should shift nothing, yet its vacuum step lies 0.26 ± 0.05 V from that of the stack with no layer, for an unknown cause. So the zero of these shifts is unsure by about that much, and those from the blank were mostly more negative than the measured ones. This layer's mean shift is negative from the blank and positive from the stack with no layer, so the calculation doesn't show which way it moves a threshold.", "threshold_shift_of_all_cells_V": {"mean": -0.203, "standard_error": 0.084, "cells": 128, "mean_from_the_stack_with_no_layer": 0.062}, "r2SCAN": {"vacuum_step_hafnia_less_silica_eV": -0.003, "slab_gap_eV": 3.506, "highest_filled_state_shares": {"Si": 0.0, "O": 0.95, "Hf": 0.05, "Mg": 0.0, "Ti": 0.0}, "lowest_empty_state_shares": {"Si": 0.01, "O": 0.2, "Hf": 0.03, "Mg": 0.0, "Ti": 0.75}, "threshold_shift_V": -0.394, "largest_force_left_eV_per_angstrom": 0.069, "dopants": {"Mg": {"effective_coordination_number": 4.29, "oxygen_bond_angstrom": 2.038, "share_of_its_oxygens_on_Si": 0.5, "share_of_its_oxygens_on_Hf": 0.5}, "Ti": {"effective_coordination_number": 4.19, "oxygen_bond_angstrom": 1.857, "share_of_its_oxygens_on_Si": 0.58, "share_of_its_oxygens_on_Hf": 0.53}}, "Si_O_Si_bridges": 39, "oxygens_on_one_Si": 18, "O_O_bonds": 0}, "structure_from_the_learned_potentials": {"cell_angstrom": [10.5, 10.5, 30.0], "elements": "Si O O Si Si Si Si O O Si Si O Si O O O O O O Si O O Si O O O O Si O Si O Si O O O O O O Si O O O Si O Si O Si Si O Si O Si Si O O Si O O O O O O O Si O Si O O O O O O O O O O Hf O O O O O O Hf Hf O Hf Hf Hf Hf O Hf O O Hf Hf Hf O O O O O O Hf Hf O O O O O O O Hf O O Hf O O O O O Hf O Hf O O O O O O O Hf O Hf O Hf Hf O O O Hf O Hf Hf Mg O O Ti Mg O O O O Ti Ti O Ti O O O Mg O Mg O", "tags": "11100111110010101000110110011010100010101011100001110010100110110111010111121121121111111211121121112122112111212211122121112212122112112111221111111111111111111111", "positions_angstrom": [[6.206, 9.1, 13.172], [3.544, 4.328, 10.83], [5.457, 8.095, 14.239], [3.596, 3.694, 6.875], [5.059, 10.08, 8.695], [0.361, 6.862, 10.748], [3.116, 3.392, 16.595], [10.337, 9.758, 12.427], [5.328, 10.189, 12.437], [2.166, 8.452, 12.154], [6.963, 6.134, 8.463], [6.933, 4.547, 8.753], [9.705, 0.369, 11.499], [4.485, 0.013, 5.485], [1.378, 1.783, 14.134], [4.47, 0.942, 7.999], [0.758, 5.766, 15.326], [0.477, 1.61, 8.142], [4.698, 9.013, 7.547], [1.615, 8.083, 7.334], [4.104, 2.62, 17.68], [10.356, 5.997, 9.513], [4.222, 6.594, 6.828], [8.206, 0.59, 12.168], [8.092, 3.465, 11.026], [10.227, 4.294, 7.484], [6.672, 10.283, 8.862], [4.091, 7.154, 13.933], [9.999, 3.7, 13.523], [5.058, 1.201, 6.482], [3.6, 7.784, 12.505], [3.952, 9.093, 6.084], [10.467, 1.772, 11.77], [4.401, 7.62, 5.548], [2.312, 8.982, 6.125], [0.42, 6.954, 7.262], [1.1, 5.597, 11.512], [8.428, 6.353, 7.76], [4.199, 3.093, 9.858], [5.656, 6.439, 7.571], [1.527, 7.974, 10.713], [4.059, 3.789, 8.423], [0.572, 2.656, 12.947], [3.381, 1.782, 10.275], [7.221, 3.254, 9.688], [4.502, 2.638, 6.031], [7.608, 0.792, 7.963], [0.862, 3.185, 7.959], [8.03, 2.126, 8.834], [7.927, 7.049, 11.392], [3.885, 2.456, 20.398], [1.877, 4.294, 10.864], [9.959, 5.845, 8.001], [2.048, 3.235, 6.859], [9.86, 0.007, 9.944], [10.395, 0.1, 8.396], [7.136, 6.822, 9.974], [1.39, 3.783, 9.386], [3.802, 5.15, 6.227], [4.342, 9.759, 10.065], [2.44, 10.058, 12.07], [8.996, 0.065, 7.534], [3.402, 0.234, 14.872], [3.073, 1.617, 14.184], [0.916, 9.347, 8.135], [8.074, 0.774, 13.792], [5.744, 2.74, 10.148], [4.113, 5.605, 13.86], [6.688, 1.162, 6.647], [1.8, 3.411, 12.229], [2.917, 7.122, 7.743], [9.484, 7.543, 11.249], [3.583, 7.64, 21.095], [1.525, 3.307, 19.772], [9.072, 7.551, 20.729], [6.715, 0.259, 24.515], [5.624, 6.084, 19.8], [9.976, 0.625, 17.506], [8.645, 6.035, 22.875], [2.258, 0.134, 17.754], [2.171, 7.996, 17.537], [9.909, 3.995, 22.134], [9.161, 4.313, 17.057], [8.402, 0.98, 18.676], [9.697, 5.747, 14.04], [7.218, 9.759, 18.214], [0.527, 9.405, 18.212], [7.648, 5.695, 16.797], [0.138, 2.355, 21.195], [5.243, 5.835, 23.385], [4.578, 7.626, 18.778], [5.629, 2.171, 21.43], [1.641, 2.815, 17.095], [3.556, 9.426, 23.343], [5.325, 9.551, 19.259], [10.257, 5.926, 21.583], [7.582, 7.613, 22.169], [3.693, 5.316, 19.774], [6.317, 4.256, 16.89], [6.041, 3.991, 19.651], [6.627, 4.836, 24.359], [1.213, 7.89, 13.349], [0.347, 7.536, 22.639], [5.475, 9.878, 23.325], [2.649, 7.086, 19.377], [3.8, 10.479, 20.19], [7.389, 2.702, 22.425], [6.261, 6.034, 21.655], [7.087, 10.008, 14.316], [10.0, 5.344, 19.73], [1.967, 2.498, 22.26], [6.006, 4.047, 12.634], [2.719, 0.57, 22.087], [6.041, 7.906, 23.495], [9.398, 9.835, 19.64], [8.216, 8.059, 18.801], [0.999, 9.635, 15.817], [6.36, 0.291, 21.708], [4.601, 4.122, 22.362], [6.557, 8.246, 20.328], [3.489, 6.566, 23.887], [2.944, 4.094, 21.301], [1.11, 8.352, 19.936], [10.362, 9.061, 14.264], [8.524, 9.292, 22.786], [9.868, 0.827, 22.23], [6.289, 1.433, 19.465], [8.88, 2.422, 24.464], [7.271, 7.604, 16.776], [1.816, 5.661, 21.852], [4.436, 1.312, 22.911], [2.623, 1.618, 19.06], [4.865, 9.758, 17.229], [8.157, 0.951, 23.345], [1.464, 5.713, 18.089], [10.212, 9.257, 21.52], [8.281, 4.078, 23.56], [9.475, 2.51, 19.516], [1.308, 0.774, 20.33], [7.398, 6.135, 18.805], [2.439, 7.694, 22.643], [1.434, 9.625, 22.391], [0.132, 4.164, 18.398], [3.117, 9.423, 16.316], [4.102, 3.978, 12.907], [3.854, 1.911, 12.833], [8.257, 5.754, 12.363], [3.905, 0.406, 11.454], [6.542, 9.278, 16.251], [7.567, 2.277, 14.087], [9.802, 7.995, 17.646], [3.214, 7.593, 15.29], [3.497, 2.898, 15.096], [7.638, 3.88, 12.764], [2.065, 6.294, 16.403], [3.327, 4.978, 16.541], [5.939, 2.917, 18.226], [8.057, 4.952, 14.824], [9.431, 0.502, 14.651], [7.373, 1.956, 17.255], [0.512, 1.114, 15.945], [9.157, 7.568, 14.519], [7.849, 3.149, 15.829], [7.133, 8.201, 12.203]]}, "structure_after_r2SCAN": {"cell_angstrom": [10.5, 10.5, 30.0], "elements": "Si O O Si Si Si Si O O Si Si O Si O O O O O O Si O O Si O O O O Si O Si O Si O O O O O O Si O O O Si O Si O Si Si O Si O Si Si O O Si O O O O O O O Si O Si O O O O O O O O O O Hf O O O O O O Hf Hf O Hf Hf Hf Hf O Hf O O Hf Hf Hf O O O O O O Hf Hf O O O O O O O Hf O O Hf O O O O O Hf O Hf O O O O O O O Hf O Hf O Hf Hf O O O Hf O Hf Hf Mg O O Ti Mg O O O O Ti Ti O Ti O O O Mg O Mg O", "tags": "11100111110010101000110110011010100010101011100001110010100110110111010111121121121111111211121121112122112111212211122121112212122112112111221111111111111111111111", "positions_angstrom": [[6.086, 9.032, 13.195], [3.524, 4.287, 10.848], [5.321, 8.061, 14.288], [3.596, 3.694, 6.875], [5.059, 10.08, 8.695], [0.301, 6.799, 10.796], [2.866, 3.233, 16.61], [10.251, 9.717, 12.396], [5.22, 10.132, 12.466], [2.084, 8.4, 12.178], [6.963, 6.134, 8.463], [6.933, 4.547, 8.753], [9.639, 0.345, 11.48], [4.485, 0.013, 5.485], [1.222, 1.71, 14.109], [4.47, 0.942, 7.999], [0.521, 5.673, 15.343], [0.477, 1.61, 8.142], [4.698, 9.013, 7.547], [1.615, 8.083, 7.334], [3.816, 2.462, 17.723], [10.296, 6.0, 9.524], [4.222, 6.594, 6.828], [8.128, 0.554, 12.137], [8.026, 3.446, 11.037], [10.227, 4.294, 7.484], [6.672, 10.283, 8.862], [3.98, 7.066, 13.989], [9.888, 3.675, 13.472], [5.058, 1.201, 6.482], [3.496, 7.69, 12.551], [3.952, 9.093, 6.084], [10.393, 1.752, 11.731], [4.401, 7.62, 5.548], [2.312, 8.982, 6.125], [0.42, 6.954, 7.262], [1.096, 5.553, 11.502], [8.428, 6.353, 7.76], [4.176, 3.072, 9.857], [5.656, 6.439, 7.571], [1.434, 7.94, 10.737], [4.059, 3.789, 8.423], [0.475, 2.63, 12.926], [3.348, 1.766, 10.276], [7.195, 3.242, 9.675], [4.502, 2.638, 6.031], [7.608, 0.792, 7.963], [0.862, 3.185, 7.959], [8.03, 2.126, 8.834], [7.822, 6.983, 11.438], [3.598, 2.266, 20.429], [1.866, 4.253, 10.874], [9.959, 5.845, 8.001], [2.048, 3.235, 6.859], [9.83, -0.017, 9.928], [10.395, 0.1, 8.396], [7.109, 6.811, 9.977], [1.39, 3.783, 9.386], [3.802, 5.15, 6.227], [4.334, 9.747, 10.058], [2.375, 9.998, 12.054], [8.996, 0.065, 7.534], [3.181, 0.096, 14.892], [2.902, 1.487, 14.193], [0.916, 9.347, 8.135], [7.957, 0.7, 13.763], [5.722, 2.695, 10.092], [4.117, 5.521, 13.906], [6.688, 1.162, 6.647], [1.744, 3.369, 12.243], [2.917, 7.122, 7.743], [9.417, 7.385, 11.394], [3.313, 7.403, 21.13], [1.235, 3.117, 19.777], [8.779, 7.358, 20.753], [6.415, 0.057, 24.533], [5.323, 5.917, 19.826], [9.72, 0.453, 17.514], [8.345, 5.833, 22.893], [2.0, -0.038, 17.787], [1.907, 7.842, 17.546], [9.609, 3.793, 22.152], [8.87, 4.146, 17.095], [8.146, 0.798, 18.675], [9.444, 5.661, 14.08], [6.962, 9.572, 18.231], [0.269, 9.246, 18.259], [7.335, 5.507, 16.834], [-0.158, 2.156, 21.223], [4.943, 5.634, 23.402], [4.285, 7.456, 18.793], [5.331, 1.977, 21.456], [1.371, 2.658, 17.044], [3.256, 9.225, 23.361], [5.07, 9.391, 19.284], [9.958, 5.726, 21.613], [7.282, 7.412, 22.187], [3.404, 5.125, 19.798], [6.018, 4.055, 16.882], [5.761, 3.807, 19.659], [6.327, 4.635, 24.377], [1.128, 7.867, 13.376], [0.047, 7.334, 22.657], [5.175, 9.676, 23.342], [2.369, 6.903, 19.39], [3.517, 10.287, 20.206], [7.089, 2.5, 22.443], [5.963, 5.835, 21.671], [6.987, 9.936, 14.302], [9.72, 5.17, 19.741], [1.667, 2.296, 22.278], [5.835, 3.85, 12.589], [2.419, 0.368, 22.105], [5.741, 7.704, 23.513], [9.125, 9.656, 19.667], [7.953, 7.872, 18.821], [0.789, 9.521, 15.824], [6.06, 0.089, 21.726], [4.301, 3.92, 22.38], [6.267, 8.046, 20.34], [3.189, 6.365, 23.905], [2.648, 3.905, 21.321], [0.847, 8.166, 19.967], [10.216, 8.991, 14.229], [8.224, 9.091, 22.804], [9.568, 0.625, 22.248], [6.002, 1.237, 19.479], [8.58, 2.22, 24.482], [7.042, 7.428, 16.772], [1.516, 5.459, 21.87], [4.136, 1.111, 22.929], [2.354, 1.435, 19.092], [4.613, 9.611, 17.259], [7.857, 0.749, 23.363], [1.198, 5.545, 18.094], [9.91, 9.062, 21.555], [7.981, 3.876, 23.578], [9.191, 2.327, 19.534], [1.024, 0.586, 20.342], [7.098, 5.957, 18.818], [2.139, 7.492, 22.66], [1.134, 9.423, 22.409], [-0.14, 4.003, 18.42], [2.871, 9.283, 16.338], [3.954, 3.871, 12.992], [3.724, 1.803, 12.871], [8.002, 5.678, 12.414], [3.835, 0.362, 11.456], [6.288, 9.098, 16.255], [7.42, 2.186, 14.075], [9.558, 7.828, 17.697], [3.058, 7.453, 15.326], [3.33, 2.756, 15.127], [7.468, 3.782, 12.762], [1.828, 6.163, 16.428], [3.065, 4.822, 16.552], [5.67, 2.729, 18.246], [7.837, 4.821, 14.847], [9.31, 0.446, 14.62], [7.108, 1.774, 17.265], [0.3, 1.006, 15.975], [8.989, 7.516, 14.47], [7.583, 2.988, 15.852], [7.011, 8.148, 12.213]]}, "run_times": ["melt and quench of 2 cells with the learned potential PET-MAD, 64 runs (164 atoms): 3,174 to 5,339 s each on 4 vCPUs (AMD EPYC, Intel Xeon).", "r²SCAN relaxation, 128 runs (164 atoms): 105 to 850 s each on 16 vCPUs (AMD EPYC, Intel Xeon).", "HSE06 single point, 4 runs (164 atoms): 424 to 1,184 s each on 16 vCPUs (AMD EPYC, Intel Xeon)."]}